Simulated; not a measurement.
{"material": "K₀.₅Na₀.₅NbO₃/PbTi₀.₇₅Ge₀.₂₅O₃ on PbTi₀.₇₅Ge₀.₂₅O₃(001)", "family": "junctions of perovskite oxides", "design": {"substrate": "PbTi0.75Ge0.25O3", "face": "001", "first": "K0.5Na0.5NbO3", "second": "PbTi0.75Ge0.25O3"}, "junction": "K₀.₅Na₀.₅NbO₃/PbTi₀.₇₅Ge₀.₂₅O₃ on PbTi₀.₇₅Ge₀.₂₅O₃(001)", "structure": "perovskite", "substrate": "PbTi₀.₇₅Ge₀.₂₅O₃", "face": "(001)", "method": {"program": "dft", "version": "0.2.0 for most permittivities and relaxations of superlattices", "settings": "PAW at 520 eV. Each layer is relaxed in r²SCAN as a strained bulk crystal. Its band edges are those of a dielectric-dependent hybrid, which is PBE0 with its share of exact exchange set once to the inverse of the layer's electronic permittivity in r²SCAN. r²SCAN adds the shifts from a finer k-mesh and from spin–orbit coupling. The potentials at the atoms of an r²SCAN superlattice line up the two layers, whose middles are held while the interfaces relax, and the barriers are the mean of its two interfaces'."}, "check_against_measurements": {"summary": "The barrier for holes was compared with five measured junctions (Schafranek et al., 2011; Treske et al., 2015; Baniecki et al., 2017; Kim et al., 2019; Hoffmann et al., 2026), which are too few for a verdict. Two of the five are photoemission values that their authors think 0.3 and 0.4 eV too small, and two more junctions were left out since laboratories disagree. Its mean error was 0.58 eV in a value, more than the measured values' mean size of 0.34 eV, and 0.43 eV in a change between two junctions, which beats predicting no change (0.73 eV) only through one of the five. Two barriers calculated as 1.1 eV were measured as 0.16 and 0.30 eV, and one calculated as −0.54 eV as 0.15 eV. HSE06, which hadn't been chosen beforehand, did better on the same five, with 0.37 eV in a value and 0.16 eV in a change. The barrier for electrons did worse than predicting no change, with a mean error of 1.2 eV on six junctions, whose values were derived from valence offsets and gaps, or from tunnelling fits that their authors call underestimates (Kim et al., 2017 and 2019; Cho et al., 2021). Alloys and the gaps are unchecked.", "properties": {"barrier for holes": {"bar": "missed, with too few cases, an error in a change of 0.43 eV, against a bar of 0.35 and 0.73 for predicting no change, and an error in a value of 0.58 eV, against a bar of 0.17", "least_change_taken_as_resolved": "0.75 eV"}}, "failed": {"barrier for electrons": "an error in a change of 0.83 eV, against a bar of 0.13 and 0.27 for predicting no change"}}, "warnings": "An alloy is one small ordered cell, the interfaces are undoped, and the atoms don't vibrate. Whether a layer could be grown, or would relax its strain, separate or take another structure, is untested. Each bulk layer keeps a centre of inversion, so a ferroelectric is calculated unpolarised. The superlattice's free planes can polarise. In five junctions with a titanate, barring their moves in the plane changed the r²SCAN line-up by up to 0.05 eV. Relaxed in the DFT code's r²SCAN, eleven alloys' lattice constants lay from 0.1% below to 0.8% above the interpolated ones, so an alloy's strains can be out by that much. Two B cations in equal amounts are in rock-salt order, whose gap may be far from a random alloy's. The layers share an AO plane at one interface and a BO₂ plane at the other, and the barriers are the mean of the two. Those planes leave no charge even where the cations' valences differ, so any electron gas is left out.", "definitions": "The barrier for electrons is the second layer's conduction edge less the first's, and that for holes is the first's valence edge less the second's. Of the four methods, the last is the result, and the only one that the check against measurements speaks of. The substrate only sets the lattice in the plane. Strain is positive under tension, against a lattice that in an alloy is interpolated linearly between calculated ones.", "barriers_from_the_first_layer_into_the_second_eV": {"r²SCAN": {"electrons": 0.401, "holes": -0.625}, "HSE06": {"electrons": 0.593, "holes": -0.897}, "dielectric-dependent hybrid": {"electrons": 0.423, "holes": -0.985}, "that hybrid with spin–orbit coupling": {"electrons": 0.422, "holes": -0.98}}, "calculated_alignment": "staggered (type II)", "layers": [{"material": "K₀.₅Na₀.₅NbO₃", "is_an_ordered_model_of_an_alloy": true, "strains_along_the_cell_vectors_in_the_plane_percent": [-0.74, -0.74], "principal_strains_in_the_plane_percent": [-0.74, -0.74], "strain_along_the_growth_percent": 1.13, "mean_bonds_A": {"Nb–O": 1.978}, "mean_B_O_B_angles_degrees": {"in the plane": 167.7, "across the plane": 170.8}, "electronic_permittivity_r2scan": 5.58, "share_of_exact_exchange": 0.179, "orbitals_of_the_edges_r2scan": {"valence": {"O 2p": 0.998}, "conduction": {"O 2p": 0.012, "Nb 4d": 0.988}}, "gap_eV": {"r²SCAN": 2.096, "HSE06": 2.987, "dielectric-dependent hybrid": 3.132, "that hybrid with spin–orbit coupling": 3.105}, "structure_before_relaxing_A": {"symbols": ["O", "O", "O", "O", "O", "O", "O", "O", "O", "O", "O", "O", "Nb", "Nb", "Nb", "Nb", "K", "Na", "K", "Na"], "cell": [[5.531, 0.0, 0.0], [0.0, 5.531, 0.0], [0.0, 0.0, 7.914996]], "positions": [[1.244475, 1.521025, -0.197875], [4.009975, 1.244475, 0.197875], [1.521025, 4.286525, -0.197875], [4.286525, 4.009975, 0.197875], [0.27655, 0.0, 1.978749], [2.48895, 2.7655, 1.978749], [1.244475, 1.521025, 4.155373], [4.009975, 1.244475, 3.759623], [1.521025, 4.286525, 4.155373], [4.286525, 4.009975, 3.759623], [-0.27655, 0.0, 5.936247], [3.04205, 2.7655, 5.936247], [0.0, 0.0, 0.0], [2.7655, 2.7655, 0.0], [0.0, 0.0, 3.957498], [2.7655, 2.7655, 3.957498], [2.7655, 0.0, 1.978749], [0.0, 2.7655, 1.978749], [2.7655, 0.0, 5.936247], [0.0, 2.7655, 5.936247]]}, "structure_after_relaxing_A": {"symbols": ["O", "O", "O", "O", "O", "O", "O", "O", "O", "O", "O", "O", "Nb", "Nb", "Nb", "Nb", "K", "Na", "K", "Na"], "cell": [[5.531, 0.0, 0.0], [0.0, 5.531, 0.0], [0.0, 0.0, 7.968753]], "positions": [[1.239954, 1.525553, 7.806623], [4.032977, 1.267486, 0.000429], [1.498023, 4.263514, 7.968325], [4.291046, 4.005447, 0.16213], [0.085393, 0.136343, 1.992188], [2.628658, 2.680676, 1.992188], [1.239954, 1.525553, 4.146507], [4.032977, 1.267486, 3.983948], [1.498023, 4.263514, 3.984805], [4.291046, 4.005447, 3.822246], [5.445607, -0.136343, 5.976565], [2.902342, 2.850324, 5.976565], [-0.0, -0.0, -0.0], [2.7655, 2.7655, -0.0], [-0.0, -0.0, 3.984377], [2.7655, 2.7655, 3.984377], [2.789402, -0.023958, 1.992188], [0.031085, 2.734327, 1.992188], [2.741598, 0.023958, 5.976565], [-0.031085, 2.796673, 5.976565]]}}, {"material": "PbTi₀.₇₅Ge₀.₂₅O₃", "is_an_ordered_model_of_an_alloy": true, "strains_along_the_cell_vectors_in_the_plane_percent": [0.0, 0.0], "principal_strains_in_the_plane_percent": [0.0, 0.0], "strain_along_the_growth_percent": -0.01, "mean_bonds_A": {"Ti–O": 1.968, "Ge–O": 1.918}, "mean_B_O_B_angles_degrees": {"in the plane": 178.9, "across the plane": 179.2}, "electronic_permittivity_r2scan": 7.09, "share_of_exact_exchange": 0.141, "orbitals_of_the_edges_r2scan": {"valence": {"O 2p": 0.72, "Pb 6s": 0.277}, "conduction": {"Ti 3d": 0.999}}, "gap_eV": {"r²SCAN": 1.872, "HSE06": 2.683, "dielectric-dependent hybrid": 2.57, "that hybrid with spin–orbit coupling": 2.546}, "structure_before_relaxing_A": {"symbols": ["O", "O", "O", "O", "O", "O", "O", "O", "O", "O", "O", "O", "Ti", "Ti", "Ti", "Ge", "Pb", "Pb", "Pb", "Pb"], "cell": [[5.531, 0.0, 0.0], [0.0, 5.531, 0.0], [0.0, 0.0, 7.822]], "positions": [[1.244475, 1.521025, -0.19555], [4.009975, 1.244475, 0.19555], [1.521025, 4.286525, -0.19555], [4.286525, 4.009975, 0.19555], [0.276549, 0.0, 1.9555], [2.488951, 2.7655, 1.9555], [1.244475, 1.521025, 4.10655], [4.009975, 1.244475, 3.71545], [1.521025, 4.286525, 4.10655], [4.286525, 4.009975, 3.71545], [-0.276549, 0.0, 5.8665], [3.042049, 2.7655, 5.8665], [0.0, 0.0, 0.0], [2.7655, 2.7655, 0.0], [0.0, 0.0, 3.911], [2.7655, 2.7655, 3.911], [2.7655, 0.0, 1.9555], [0.0, 2.7655, 1.9555], [2.7655, 0.0, 5.8665], [0.0, 2.7655, 5.8665]]}, "structure_after_relaxing_A": {"symbols": ["O", "O", "O", "O", "O", "O", "O", "O", "O", "O", "O", "O", "Ti", "Ti", "Ti", "Ge", "Pb", "Pb", "Pb", "Pb"], "cell": [[5.531, 0.0, 0.0], [0.0, 5.531, 0.0], [-0.000382, -0.000888, 7.820935]], "positions": [[1.368516, 1.398925, 7.809957], [4.131187, 1.368911, 0.00761], [1.399431, 4.161201, 7.813325], [4.162102, 4.131187, 0.010978], [0.01249, 0.001859, 1.966484], [2.750668, 2.762204, 1.999779], [1.412038, 1.400332, 3.922075], [4.129997, 1.411804, 3.902468], [1.40062, 4.118308, 3.918466], [4.11858, 4.12978, 3.89886], [5.518128, -0.002747, 5.85445], [2.77995, 2.767908, 5.821156], [-0.0, -0.0, -0.0], [2.7655, 2.7655, -0.0], [-0.000191, -0.000444, 3.910467], [2.765309, 2.765056, 3.910467], [2.766663, 0.000683, 1.972727], [0.001763, 2.765898, 1.972735], [2.763955, -0.001571, 5.848207], [-0.002145, 2.764214, 5.8482]]}}], "superlattice": {"thicknesses_A": {"K₀.₅Na₀.₅NbO₃": 21.9, "PbTi₀.₇₅Ge₀.₂₅O₃": 25.4}, "atoms_held": [1, 3, 6, 8, 11, 14, 17, 20, 23, 26, 29, 31, 34, 36, 39, 42, 45, 48, 51, 53, 56, 59, 63, 66, 70, 73, 76, 79, 82, 85, 89, 92, 95, 98, 102, 105, 108, 111, 115, 118], "structure_before_relaxing_A": {"symbols": ["O", "O", "O", "O", "O", "O", "O", "O", "O", "O", "O", "O", "O", "O", "O", "O", "O", "O", "O", "O", "O", "O", "O", "O", "O", "O", "O", "O", "O", "O", "O", "O", "O", "Nb", "Nb", "Nb", "Nb", "Nb", "Nb", "Nb", "Nb", "Nb", "Nb", "Nb", "K", "K", "K", "Na", "Na", "Na", "K", "K", "Na", "Na", "Na", "O", "O", "O", "O", "O", "O", "O", "O", "O", "O", "O", "O", "O", "O", "O", "O", "O", "O", "O", "O", "O", "O", "O", "O", "O", "O", "O", "O", "O", "O", "O", "O", "O", "O", "O", "O", "O", "O", "O", "Ti", "Ti", "Ti", "Ti", "Ti", "Ti", "Ti", "Ti", "Ti", "Ti", "Ge", "Ge", "Ge", "Pb", "Pb", "Pb", "Pb", "Pb", "Pb", "Pb", "Pb", "Pb", "Pb", "Pb", "Pb", "Pb"], "cell": [[5.531, 0.0, 0.0], [0.0, 5.531, 0.0], [-0.001242, -0.002886, 47.33211]], "positions": [[1.238712, 1.522667, 47.169979], [1.239954, 1.525553, 7.806623], [1.239954, 1.525553, 15.775376], [4.032977, 1.267486, 7.969182], [4.032977, 1.267486, 15.937935], [1.496782, 4.260628, 47.331681], [1.498023, 4.263514, 7.968325], [1.498023, 4.263514, 15.937078], [4.291046, 4.005447, 8.130883], [4.291046, 4.005447, 16.099636], [0.085393, 0.136343, 1.992188], [0.085393, 0.136343, 9.960941], [0.085393, 0.136343, 17.929694], [2.628658, 2.680676, 1.992188], [2.628658, 2.680676, 9.960941], [2.628658, 2.680676, 17.929694], [1.239954, 1.525553, 4.146507], [1.239954, 1.525553, 12.11526], [1.239954, 1.525553, 20.084013], [4.032977, 1.267486, 3.983948], [4.032977, 1.267486, 11.952701], [4.032977, 1.267486, 19.921454], [1.498023, 4.263514, 3.984805], [1.498023, 4.263514, 11.953558], [1.498023, 4.263514, 19.922311], [4.291046, 4.005447, 3.822246], [4.291046, 4.005447, 11.790999], [4.291046, 4.005447, 19.759752], [5.445607, 5.394657, 5.976565], [5.445607, 5.394657, 13.945318], [2.902342, 2.850324, 5.976565], [2.902342, 2.850324, 13.945318], [2.902342, 2.850324, 21.914071], [-0.0, -0.0, -0.0], [-0.0, -0.0, 7.968753], [-0.0, -0.0, 15.937506], [2.7655, 2.7655, 7.968753], [2.7655, 2.7655, 15.937506], [-0.0, -0.0, 3.984377], [-0.0, -0.0, 11.95313], [-0.0, -0.0, 19.921883], [2.7655, 2.7655, 3.984377], [2.7655, 2.7655, 11.95313], [2.7655, 2.7655, 19.921883], [2.789402, 5.507042, 1.992188], [2.789402, 5.507042, 9.960941], [2.789402, 5.507042, 17.929694], [0.031085, 2.734327, 1.992188], [0.031085, 2.734327, 9.960941], [0.031085, 2.734327, 17.929694], [2.741598, 0.023958, 5.976565], [2.741598, 0.023958, 13.945318], [5.499915, 2.796673, 5.976565], [5.499915, 2.796673, 13.945318], [5.499915, 2.796673, 21.914071], [1.368803, 1.399591, 23.858327], [1.368421, 1.398703, 31.679262], [1.368039, 1.397815, 39.500197], [4.131092, 1.368689, 23.876915], [4.13071, 1.367801, 31.69785], [4.130328, 1.366913, 39.518785], [4.131187, 1.368911, 0.00761], [1.399718, 4.161867, 23.861695], [1.399336, 4.160979, 31.68263], [1.398954, 4.160091, 39.503565], [4.162007, 4.130965, 23.880283], [4.161625, 4.130077, 31.701218], [4.161243, 4.129189, 39.522153], [4.162102, 4.131187, 0.010978], [0.012395, 0.001637, 25.835789], [0.012013, 0.000749, 33.656724], [0.011631, -0.000139, 41.477659], [2.750573, 2.761982, 25.869084], [2.750191, 2.761094, 33.690019], [2.749809, 2.760206, 41.510954], [1.411943, 1.40011, 27.79138], [1.411561, 1.399222, 35.612315], [1.411179, 1.398334, 43.43325], [4.129902, 1.411582, 27.771773], [4.12952, 1.410694, 35.592708], [4.129138, 1.409806, 43.413643], [1.400525, 4.118086, 27.787771], [1.400143, 4.117198, 35.608706], [1.399761, 4.11631, 43.429641], [4.118485, 4.129558, 27.768165], [4.118103, 4.12867, 35.5891], [4.117721, 4.127782, 43.410035], [5.518415, 5.528919, 21.90282], [5.518033, 5.528031, 29.723755], [5.517651, 5.527143, 37.54469], [5.517269, 5.526255, 45.365625], [2.779855, 2.767686, 29.690461], [2.779473, 2.766798, 37.511396], [2.779091, 2.76591, 45.332331], [-9.5e-05, -0.000222, 23.869305], [-0.000477, -0.00111, 31.69024], [-0.000859, -0.001998, 39.511175], [2.765405, 2.765278, 23.869305], [2.765023, 2.76439, 31.69024], [2.764641, 2.763502, 39.511175], [2.7655, 2.7655, 0.0], [-0.000286, -0.000666, 27.779772], [-0.000668, -0.001554, 35.600707], [-0.00105, -0.002442, 43.421642], [2.765214, 2.764834, 27.779772], [2.764832, 2.763946, 35.600707], [2.76445, 2.763058, 43.421642], [2.766568, 0.000461, 25.842032], [2.766186, -0.000427, 33.662967], [2.765804, -0.001315, 41.483902], [0.001668, 2.765676, 25.84204], [0.001286, 2.764788, 33.662975], [0.000904, 2.7639, 41.48391], [2.764242, -0.000905, 21.896577], [2.76386, -0.001793, 29.717512], [2.763478, 5.528319, 37.538447], [2.763096, 5.527431, 45.359382], [5.52876, 2.763992, 29.717505], [5.528378, 2.763104, 37.53844], [5.527996, 2.762216, 45.359375]]}, "structure_after_relaxing_A": {"symbols": ["O", "O", "O", "O", "O", "O", "O", "O", "O", "O", "O", "O", "O", "O", "O", "O", "O", "O", "O", "O", "O", "O", "O", "O", "O", "O", "O", "O", "O", "O", "O", "O", "O", "Nb", "Nb", "Nb", "Nb", "Nb", "Nb", "Nb", "Nb", "Nb", "Nb", "Nb", "K", "K", "K", "Na", "Na", "Na", "K", "K", "Na", "Na", "Na", "O", "O", "O", "O", "O", "O", "O", "O", "O", "O", "O", "O", "O", "O", "O", "O", "O", "O", "O", "O", "O", "O", "O", "O", "O", "O", "O", "O", "O", "O", "O", "O", "O", "O", "O", "O", "O", "O", "O", "Ti", "Ti", "Ti", "Ti", "Ti", "Ti", "Ti", "Ti", "Ti", "Ti", "Ge", "Ge", "Ge", "Pb", "Pb", "Pb", "Pb", "Pb", "Pb", "Pb", "Pb", "Pb", "Pb", "Pb", "Pb", "Pb"], "cell": [[5.531, 0.0, 0.0], [0.0, 5.531, 0.0], [-0.001242, -0.002886, 47.33211]], "positions": [[1.390083, 1.439594, 47.261025], [1.239954, 1.525553, 7.806623], [1.197908, 1.549898, 15.762562], [4.032977, 1.267486, 7.969182], [3.991949, 1.244342, 15.940008], [1.452191, 4.204167, 47.306519], [1.498023, 4.263514, 7.968325], [1.472418, 4.259818, 15.930705], [4.291046, 4.005447, 8.130883], [4.27108, 4.007416, 16.095343], [0.069676, 0.095762, 2.017916], [0.085393, 0.136343, 9.960941], [0.085886, 0.156161, 17.924132], [2.67132, 2.706146, 1.996178], [2.628658, 2.680676, 9.960941], [2.604893, 2.696275, 17.923754], [1.229964, 1.511109, 4.14053], [1.239954, 1.525553, 12.11526], [1.151875, 1.631822, 20.045859], [3.997344, 1.206653, 3.98735], [4.032977, 1.267486, 11.952701], [3.963366, 1.22823, 19.916427], [1.512555, 4.255322, 3.996255], [1.498023, 4.263514, 11.953558], [1.599125, 4.386733, 19.947211], [4.340351, 3.94616, 3.850711], [4.291046, 4.005447, 11.790999], [4.347721, 3.973408, 19.741158], [5.443417, 5.376418, 5.983818], [5.445607, 5.394657, 13.945318], [2.899048, 2.83991, 5.980897], [2.902342, 2.850324, 13.945318], [2.874445, 2.89212, 21.890498], [-0.03931, -0.060126, 0.094602], [0.0, 0.0, 7.968753], [0.072508, 0.011649, 15.927472], [2.7655, 2.7655, 7.968753], [2.837851, 2.756508, 15.945294], [-0.013836, 0.076785, 4.033386], [0.0, 0.0, 11.95313], [0.003757, -0.100731, 19.903785], [2.782746, 2.846933, 3.960838], [2.7655, 2.7655, 11.95313], [2.726801, 2.660801, 19.93039], [2.763731, 5.526422, 1.966104], [2.789402, 5.507042, 9.960941], [2.815155, 5.473935, 17.907072], [-0.009379, 2.730867, 1.965615], [0.031085, 2.734327, 9.960941], [0.057005, 2.678223, 17.904808], [2.733412, 0.040346, 5.989723], [2.741598, 0.023958, 13.945318], [5.515861, 2.849044, 5.982889], [5.499915, 2.796673, 13.945318], [5.487683, 2.600562, 22.04849], [1.387702, 1.412171, 23.799823], [1.368421, 1.398703, 31.679262], [1.388855, 1.438701, 39.48717], [4.168281, 1.457472, 23.877695], [4.13071, 1.367801, 31.69785], [4.175773, 1.436918, 39.514583], [4.174101, 1.424791, -0.004968], [1.362103, 4.175312, 23.82601], [1.399336, 4.160979, 31.68263], [1.426635, 4.215135, 39.500111], [4.080246, 4.249104, 23.930333], [4.161625, 4.130077, 31.701218], [4.161188, 4.186898, 39.510693], [4.194419, 4.121331, 0.100541], [0.017382, 0.074463, 25.833331], [0.012013, 0.000749, 33.656724], [0.058055, 0.076218, 41.468906], [2.709282, 2.829293, 25.877841], [2.750191, 2.761094, 33.690019], [2.77914, 2.827768, 41.510963], [1.377216, 1.448916, 27.80926], [1.411561, 1.399222, 35.612315], [1.419609, 1.443204, 43.446042], [4.129537, 1.451034, 27.765841], [4.12952, 1.410694, 35.592708], [4.174599, 1.464367, 43.401652], [1.403541, 4.152789, 27.804941], [1.400143, 4.117198, 35.608706], [1.44986, 4.186719, 43.417816], [4.095578, 4.169721, 27.759093], [4.118103, 4.12867, 35.5891], [4.144386, 4.167455, 43.372139], [5.435694, 5.487742, 21.877206], [5.495519, 5.568982, 29.721133], [5.517651, 5.527143, 37.54469], [5.533487, 5.558676, 45.359306], [2.776589, 2.807361, 29.692093], [2.779473, 2.766798, 37.511396], [2.863587, 2.872608, 45.309392], [0.00983, -0.113627, 23.850898], [-0.000477, -0.00111, 31.69024], [-0.030453, -0.077248, 39.500662], [2.771692, 2.647875, 23.885647], [2.765023, 2.76439, 31.69024], [2.741675, 2.695383, 39.50856], [2.710394, 2.696112, 0.077013], [0.027455, -0.081954, 27.780057], [-0.000668, -0.001554, 35.600707], [-0.048862, -0.073278, 43.404493], [2.768899, 2.7229, 27.786958], [2.764832, 2.763946, 35.600707], [2.74345, 2.728209, 43.427101], [2.821622, -0.156168, 25.865197], [2.766186, -0.000427, 33.662967], [2.668469, -0.128767, 41.469051], [0.019807, 2.56697, 25.841673], [0.001286, 2.764788, 33.662975], [-0.057867, 2.59894, 41.487234], [2.781887, -0.142742, 22.085229], [2.803222, -0.071058, 29.737271], [2.763478, 5.528319, 37.538447], [2.650053, 5.404274, 45.319472], [5.543097, 2.64285, 29.706977], [5.528378, 2.763104, 37.53844], [5.427664, 2.615423, 45.336348]]}}, "run_times": ["r²SCAN relaxation of a strained layer in the DFT code, 4 runs (20 atoms): 37 to 74 s each on 16 vCPUs (Intel Xeon).", "r²SCAN bands and permittivity of a strained layer in the DFT code, 2 runs (20 atoms): 106 to 194 s each on 16 vCPUs (Intel Xeon).", "r²SCAN, HSE06, dielectric-dependent hybrid and spin–orbit levels of a strained layer in the DFT code, 2 runs (20 atoms): 133 to 137 s each on 16 vCPUs (AMD EPYC, Intel Xeon).", "r²SCAN relaxation of the superlattice (120 atoms): 493 s on 16 vCPUs (Intel Xeon)."]}